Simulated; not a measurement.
{"material": "amorphous B₀.₆Hf₀.₄O₁.₀₃N₀.₄₄ on 4H-SiC", "family": "amorphous insulators on GaN and silicon carbide", "design": {"channel": "4H-SiC", "host": "B", "guest": "Hf", "share": 0.4, "nitrogen": 0.3}, "what": "one periodic stack of amorphous B₀.₆Hf₀.₄O₁.₀₃N₀.₄₄ and 4H-SiC(0001), with two interfaces", "formula": "Hf18B27C120H24N23O54Si120", "method": "Quenched from the melt with the learned potential PET-MAD, and partly relaxed in r²SCAN with the channel's inner planes held. The barriers use this stack's line-up, HSE06 edges for the channel, and dielectric-dependent PBE0 edges for the vibrating glass. The channel is two mirrored halves, whose backs are capped with hydrogen and face each other across a gap.", "check_against_measurements": {"summary": "Barriers for holes were compared with 18 photoemission values from three groups, mostly of simple oxides on GaN. A change of insulator within one group's values was 0.63 eV off, against 1.03 eV for predicting no change, but among the metal oxides alone it was hardly better than predicting no change. Barriers for electrons failed the same check (1.6 eV off, no better than no change), and oxynitrides, the interface's own dipole and the other properties are unchecked.", "properties": {"barrier for holes": {"bar": "missed, with an error in a change of 0.63 eV, where 0.5 was allowed and predicting no change gives 1.03", "least_change_taken_as_resolved": "0.65 eV"}}, "failed": {"barrier for electrons": "an error in a change of 1.63 eV, against a bar of 0.50 and 1.60 for predicting no change"}}, "known_limit": "Against 12 measured cases on GaN and SiC, ten of this method's conduction edges were within about 0.8 eV, as often high as low. MgO's was about 3 eV too low, and that of an oxide of Al and Ti 1.5 eV too high. So a change in the barrier for electrons between insulators was no better than predicting none.", "caveats": ["By our own rule, a cell is partly crystallised if its cations' strongest Bragg peak is over half a perfect crystal's. Glassy ones have 0.15 to 0.4 of it, and some lie between.", "The hybrid's gaps of these glasses can miss those of real films by about 2 eV either way. Silica's is 9.9 eV against a measured 8.9 (Afanas'ev and Stesmans, 2000), and MgO's barriers on GaN are 2.3 eV for holes and 0.1 for electrons, against a measured 1.2 and 2.8 (Supardan and colleagues, 2019)."], "quench_ps": 13.8, "partly_crystallised": false, "strongest_bragg_peak_of_the_cations": 0.153, "barriers_ev": {"electrons": 1.223, "holes": 1.32}, "r2scan_gap_at_one_k_point_ev": 2.535, "largest_force_left_ev_angstrom": 0.099, "structure_from_learned_potential": {"lattice_angstrom": [[9.228, 5.328, 0.0], [-9.228, 5.328, 0.0], [0.0, 0.0, 44.374]], "sites_fractional": [["Si", 0.0086, 0.5088, 0.6201], ["Si", 0.1724, 0.838, 0.6181], ["Si", 0.0081, 0.0033, 0.618], ["Si", 0.173, 0.338, 0.6158], ["Si", 0.3376, 0.6716, 0.6157], ["Si", 0.3427, 0.1697, 0.6168], ["Si", 0.5011, 0.5028, 0.6163], ["Si", 0.6606, 0.8301, 0.6173], ["Si", 0.5068, 0.9986, 0.6142], ["Si", 0.6704, 0.3429, 0.6185], ["Si", 0.83, 0.6753, 0.618], ["Si", 0.8392, 0.1706, 0.6186], ["C", 0.1705, 0.6717, 0.6037], ["C", 0.338, 0.0015, 0.6033], ["C", 0.1732, 0.1696, 0.6035], ["C", 0.3363, 0.505, 0.6025], ["C", 0.502, 0.8334, 0.6007], ["C", 0.5032, 0.3368, 0.6025], ["C", 0.6651, 0.6681, 0.6021], ["C", 0.8358, 0.0004, 0.6053], ["C", 0.6719, 0.1726, 0.6046], ["C", 0.8395, 0.5079, 0.6056], ["C", 0.0047, 0.8356, 0.6038], ["C", 0.0037, 0.3386, 0.6044], ["Si", 0.1666, 0.6674, 0.5609], ["Si", 0.3334, 0.9999, 0.5605], ["Si", 0.1678, 0.1669, 0.5608], ["Si", 0.3341, 0.5011, 0.5602], ["Si", 0.5004, 0.8328, 0.5594], ["Si", 0.5005, 0.3339, 0.5605], ["Si", 0.6664, 0.6668, 0.5603], ["Si", 0.8338, 0.9999, 0.5616], ["Si", 0.668, 0.1683, 0.5611], ["Si", 0.8347, 0.5016, 0.5619], ["Si", 0.0007, 0.8333, 0.5611], ["Si", 0.0001, 0.3345, 0.5613], ["C", 0.1667, 0.5, 0.5468], ["C", 0.3333, 0.8333, 0.5468], ["C", 0.1667, 1.0, 0.5468], ["C", 0.3333, 0.3333, 0.5468], ["C", 0.5, 0.6667, 0.5468], ["C", 0.5, 0.1667, 0.5468], ["C", 0.6667, 0.5, 0.5468], ["C", 0.8333, 0.8333, 0.5468], ["C", 0.6667, 1.0, 0.5468], ["C", 0.8333, 0.3333, 0.5468], ["C", 0.0, 0.6667, 0.5468], ["C", 0.0, 0.1667, 0.5468], ["Si", 0.1667, 0.5, 0.5041], ["Si", 0.3333, 0.8333, 0.5041], ["Si", 0.1667, 1.0, 0.5041], ["Si", 0.3333, 0.3333, 0.5041], ["Si", 0.5, 0.6667, 0.5041], ["Si", 0.5, 0.1667, 0.5041], ["Si", 0.6667, 0.5, 0.5041], ["Si", 0.8333, 0.8333, 0.5041], ["Si", 0.6667, 1.0, 0.5041], ["Si", 0.8333, 0.3333, 0.5041], ["Si", 0.0, 0.6667, 0.5041], ["Si", 0.0, 0.1667, 0.5041], ["C", 0.1667, 0.6667, 0.4899], ["C", 0.3333, 0.0, 0.4899], ["C", 0.1667, 0.1667, 0.4899], ["C", 0.3333, 0.5, 0.4899], ["C", 0.5, 0.8333, 0.4899], ["C", 0.5, 0.3333, 0.4899], ["C", 0.6667, 0.6667, 0.4899], ["C", 0.8333, 0.0, 0.4899], ["C", 0.6667, 0.1667, 0.4899], ["C", 0.8333, 0.5, 0.4899], ["C", 0.0, 0.8333, 0.4899], ["C", 0.0, 0.3333, 0.4899], ["Si", 0.1667, 0.6667, 0.4473], ["Si", 0.3333, 0.0, 0.4473], ["Si", 0.1667, 0.1667, 0.4473], ["Si", 0.3333, 0.5, 0.4473], ["Si", 0.5, 0.8333, 0.4473], ["Si", 0.5, 0.3333, 0.4473], ["Si", 0.6667, 0.6667, 0.4473], ["Si", 0.8333, 0.0, 0.4473], ["Si", 0.6667, 0.1667, 0.4473], ["Si", 0.8333, 0.5, 0.4473], ["Si", 0.0, 0.8333, 0.4473], ["Si", 0.0, 0.3333, 0.4473], ["C", 1.0, 0.5, 0.4333], ["C", 0.1667, 0.8333, 0.4333], ["C", 0.0, 0.0, 0.4333], ["C", 0.1667, 0.3333, 0.4333], ["C", 0.3333, 0.6667, 0.4333], ["C", 0.3333, 0.1667, 0.4333], ["C", 0.5, 0.5, 0.4333], ["C", 0.6667, 0.8333, 0.4333], ["C", 0.5, 1.0, 0.4333], ["C", 0.6667, 0.3333, 0.4333], ["C", 0.8333, 0.6667, 0.4333], ["C", 0.8333, 0.1667, 0.4333], ["Si", 1.0, 0.5, 0.3906], ["Si", 0.1667, 0.8333, 0.3906], ["Si", 0.0, 0.0, 0.3906], ["Si", 0.1667, 0.3333, 0.3906], ["Si", 0.3333, 0.6667, 0.3906], ["Si", 0.3333, 0.1667, 0.3906], ["Si", 0.5, 0.5, 0.3906], ["Si", 0.6667, 0.8333, 0.3906], ["Si", 0.5, 1.0, 0.3906], ["Si", 0.6667, 0.3333, 0.3906], ["Si", 0.8333, 0.6667, 0.3906], ["Si", 0.8333, 0.1667, 0.3906], ["C", 0.1667, 0.6667, 0.3764], ["C", 0.3333, 0.0, 0.3764], ["C", 0.1667, 0.1667, 0.3764], ["C", 0.3333, 0.5, 0.3764], ["C", 0.5, 0.8333, 0.3764], ["C", 0.5, 0.3333, 0.3764], ["C", 0.6667, 0.6667, 0.3764], ["C", 0.8333, 0.0, 0.3764], ["C", 0.6667, 0.1667, 0.3764], ["C", 0.8333, 0.5, 0.3764], ["C", 0.0, 0.8333, 0.3764], ["C", 0.0, 0.3333, 0.3764], ["H", 0.1667, 0.6667, 0.3523], ["H", 0.3333, 0.0, 0.3523], ["H", 0.1667, 0.1667, 0.3523], ["H", 0.3333, 0.5, 0.3523], ["H", 0.5, 0.8333, 0.3523], ["H", 0.5, 0.3333, 0.3523], ["H", 0.6667, 0.6667, 0.3523], ["H", 0.8333, 0.0, 0.3523], ["H", 0.6667, 0.1667, 0.3523], ["H", 0.8333, 0.5, 0.3523], ["H", 0.0, 0.8333, 0.3523], ["H", 0.0, 0.3333, 0.3523], ["Si", 0.9966, 0.5032, 0.0027], ["Si", 0.1649, 0.8322, 0.9986], ["Si", 0.9937, 0.9995, 0.9976], ["Si", 0.1606, 0.3345, 0.0031], ["Si", 0.326, 0.6611, 0.0014], ["Si", 0.3205, 0.1588, 0.9981], ["Si", 0.4939, 0.4978, 0.9992], ["Si", 0.6613, 0.8301, 0.9996], ["Si", 0.4976, 0.9974, 0.9994], ["Si", 0.6741, 0.3367, 0.9974], ["Si", 0.8289, 0.6601, 0.9998], ["Si", 0.8281, 0.1689, 0.9992], ["C", 0.1643, 0.668, 0.0149], ["C", 0.3308, 0.9989, 0.0132], ["C", 0.1598, 0.1647, 0.0139], ["C", 0.3301, 0.4981, 0.0156], ["C", 0.4952, 0.8305, 0.014], ["C", 0.497, 0.3292, 0.0103], ["C", 0.6637, 0.6642, 0.0136], ["C", 0.8294, 0.0003, 0.0123], ["C", 0.662, 0.1657, 0.0133], ["C", 0.83, 0.4991, 0.016], ["C", 0.9966, 0.8333, 0.012], ["C", 0.9932, 0.3333, 0.015], ["Si", 0.1665, 0.6676, 0.0572], ["Si", 0.3332, 0.0002, 0.0562], ["Si", 0.1655, 0.1656, 0.0566], ["Si", 0.3334, 0.5, 0.0574], ["Si", 0.4993, 0.8331, 0.0567], ["Si", 0.4998, 0.3323, 0.0552], ["Si", 0.6663, 0.666, 0.0563], ["Si", 0.833, 0.0001, 0.056], ["Si", 0.6657, 0.1668, 0.0562], ["Si", 0.8321, 0.4995, 0.0574], ["Si", 0.9995, 0.8337, 0.0558], ["Si", 0.9982, 0.333, 0.0573], ["C", 0.1667, 0.5, 0.0708], ["C", 0.3333, 0.8333, 0.0708], ["C", 0.1667, 1.0, 0.0708], ["C", 0.3333, 0.3333, 0.0708], ["C", 0.5, 0.6667, 0.0708], ["C", 0.5, 0.1667, 0.0708], ["C", 0.6667, 0.5, 0.0708], ["C", 0.8333, 0.8333, 0.0708], ["C", 0.6667, 1.0, 0.0708], ["C", 0.8333, 0.3333, 0.0708], ["C", 0.0, 0.6667, 0.0708], ["C", 0.0, 0.1667, 0.0708], ["Si", 0.1667, 0.5, 0.1135], ["Si", 0.3333, 0.8333, 0.1135], ["Si", 0.1667, 1.0, 0.1135], ["Si", 0.3333, 0.3333, 0.1135], ["Si", 0.5, 0.6667, 0.1135], ["Si", 0.5, 0.1667, 0.1135], ["Si", 0.6667, 0.5, 0.1135], ["Si", 0.8333, 0.8333, 0.1135], ["Si", 0.6667, 1.0, 0.1135], ["Si", 0.8333, 0.3333, 0.1135], ["Si", 0.0, 0.6667, 0.1135], ["Si", 0.0, 0.1667, 0.1135], ["C", 0.1667, 0.6667, 0.1277], ["C", 0.3333, 0.0, 0.1277], ["C", 0.1667, 0.1667, 0.1277], ["C", 0.3333, 0.5, 0.1277], ["C", 0.5, 0.8333, 0.1277], ["C", 0.5, 0.3333, 0.1277], ["C", 0.6667, 0.6667, 0.1277], ["C", 0.8333, 0.0, 0.1277], ["C", 0.6667, 0.1667, 0.1277], ["C", 0.8333, 0.5, 0.1277], ["C", 0.0, 0.8333, 0.1277], ["C", 0.0, 0.3333, 0.1277], ["Si", 0.1667, 0.6667, 0.1702], ["Si", 0.3333, 0.0, 0.1702], ["Si", 0.1667, 0.1667, 0.1702], ["Si", 0.3333, 0.5, 0.1702], ["Si", 0.5, 0.8333, 0.1702], ["Si", 0.5, 0.3333, 0.1702], ["Si", 0.6667, 0.6667, 0.1702], ["Si", 0.8333, 0.0, 0.1702], ["Si", 0.6667, 0.1667, 0.1702], ["Si", 0.8333, 0.5, 0.1702], ["Si", 0.0, 0.8333, 0.1702], ["Si", 0.0, 0.3333, 0.1702], ["C", 1.0, 0.5, 0.1843], ["C", 0.1667, 0.8333, 0.1843], ["C", 0.0, 0.0, 0.1843], ["C", 0.1667, 0.3333, 0.1843], ["C", 0.3333, 0.6667, 0.1843], ["C", 0.3333, 0.1667, 0.1843], ["C", 0.5, 0.5, 0.1843], ["C", 0.6667, 0.8333, 0.1843], ["C", 0.5, 1.0, 0.1843], ["C", 0.6667, 0.3333, 0.1843], ["C", 0.8333, 0.6667, 0.1843], ["C", 0.8333, 0.1667, 0.1843], ["Si", 1.0, 0.5, 0.227], ["Si", 0.1667, 0.8333, 0.227], ["Si", 0.0, 0.0, 0.227], ["Si", 0.1667, 0.3333, 0.227], ["Si", 0.3333, 0.6667, 0.227], ["Si", 0.3333, 0.1667, 0.227], ["Si", 0.5, 0.5, 0.227], ["Si", 0.6667, 0.8333, 0.227], ["Si", 0.5, 1.0, 0.227], ["Si", 0.6667, 0.3333, 0.227], ["Si", 0.8333, 0.6667, 0.227], ["Si", 0.8333, 0.1667, 0.227], ["C", 0.1667, 0.6667, 0.2412], ["C", 0.3333, 0.0, 0.2412], ["C", 0.1667, 0.1667, 0.2412], ["C", 0.3333, 0.5, 0.2412], ["C", 0.5, 0.8333, 0.2412], ["C", 0.5, 0.3333, 0.2412], ["C", 0.6667, 0.6667, 0.2412], ["C", 0.8333, 0.0, 0.2412], ["C", 0.6667, 0.1667, 0.2412], ["C", 0.8333, 0.5, 0.2412], ["C", 0.0, 0.8333, 0.2412], ["C", 0.0, 0.3333, 0.2412], ["H", 0.1667, 0.6667, 0.2653], ["H", 0.3333, 0.0, 0.2653], ["H", 0.1667, 0.1667, 0.2653], ["H", 0.3333, 0.5, 0.2653], ["H", 0.5, 0.8333, 0.2653], ["H", 0.5, 0.3333, 0.2653], ["H", 0.6667, 0.6667, 0.2653], ["H", 0.8333, 0.0, 0.2653], ["H", 0.6667, 0.1667, 0.2653], ["H", 0.8333, 0.5, 0.2653], ["H", 0.0, 0.8333, 0.2653], ["H", 0.0, 0.3333, 0.2653], ["N", 0.8119, 0.712, 0.6551], ["Hf", 0.3923, 0.0152, 0.6828], ["O", 0.0446, 0.3135, 0.8565], ["N", 0.1575, 0.7681, 0.8374], ["O", 0.8218, 0.1826, 0.9621], ["O", 0.9251, 0.5669, 0.9207], ["B", 0.6444, 0.3876, 0.7453], ["O", 0.5734, 0.4388, 0.8356], ["N", 0.1552, 0.224, 0.9217], ["N", 0.9991, 0.0192, 0.9569], ["B", 0.1366, 0.3346, 0.9375], ["N", 0.3824, 0.2416, 0.8067], ["B", 0.2131, 0.8281, 0.8122], ["O", 0.4064, 0.5416, 0.7936], ["O", 0.1286, 0.4386, 0.9198], ["B", 0.5163, 0.8934, 0.724], ["B", 0.4892, 0.8222, 0.6662], ["O", 0.5061, 0.9639, 0.6507], ["B", 0.7329, 0.7856, 0.8934], ["B", 0.2715, 0.4576, 0.7826], ["B", 0.8681, 0.5595, 0.8927], ["O", 0.2193, 0.1126, 0.7652], ["O", 0.1229, 0.1449, 0.8111], ["O", 0.1844, 0.8509, 0.6569], ["O", 0.344, 0.3685, 0.8513], ["O", 0.0403, 0.5325, 0.6569], ["O", 0.744, 0.3497, 0.7356], ["N", 0.265, 0.8858, 0.7845], ["O", 0.749, 0.229, 0.9153], ["B", 0.5434, 0.8544, 0.777], ["O", 0.3909, 0.5294, 0.8992], ["N", 0.1851, 0.8386, 0.9593], ["O", 0.3724, 0.1656, 0.6544], ["N", 0.8435, 0.9142, 0.9064], ["Hf", 0.5598, 0.579, 0.7611], ["O", 0.4243, 0.8151, 0.9227], ["Hf", 0.654, 0.2509, 0.8796], ["B", 0.4381, 0.936, 0.9351], ["B", 0.4053, 0.1327, 0.9065], ["O", 0.7463, 0.324, 0.8372], ["N", 0.6715, 0.7357, 0.8632], ["O", 0.7814, 0.6926, 0.7482], ["B", 0.2605, 0.9831, 0.9478], ["N", 0.7613, 0.6795, 0.8032], ["Hf", 0.6604, 0.1138, 0.8165], ["O", 0.9437, 0.1247, 0.7531], ["O", 0.5792, 0.1871, 0.699], ["O", 0.3099, 0.643, 0.9643], ["B", 0.854, 0.5174, 0.9524], ["B", 0.7254, 0.7716, 0.6692], ["O", 0.8446, 0.2561, 0.7902], ["B", 0.2363, 0.1585, 0.7953], ["Hf", 0.5551, 0.5175, 0.8785], ["Hf", 0.7756, 0.4976, 0.8115], ["O", 0.723, 0.4755, 0.8882], ["N", 0.6097, 0.3916, 0.7766], ["B", 0.9053, 0.9594, 0.9323], ["N", 0.6228, 0.8077, 0.656], ["B", 0.4272, 0.3465, 0.8307], ["O", 0.9312, 0.55, 0.7803], ["N", 0.4227, 0.8367, 0.697], ["B", 0.9059, 0.2145, 0.6834], ["Hf", 0.1614, 0.6559, 0.9331], ["O", 0.9763, 0.8636, 0.7761], ["B", 0.7646, 0.2535, 0.9457], ["Hf", 0.4948, 0.6683, 0.9379], ["Hf", 0.9772, 0.4137, 0.7615], ["Hf", 0.1417, 0.8937, 0.7491], ["B", 0.7151, 0.2561, 0.7111], ["N", 0.2664, 0.1159, 0.9601], ["O", 0.6584, 0.6656, 0.9138], ["O", 0.846, 0.1789, 0.6553], ["Hf", 0.6961, 0.8217, 0.8216], ["O", 0.8298, 0.6287, 0.9636], ["O", 0.5806, 0.0692, 0.857], ["O", 0.4406, 0.6042, 0.7273], ["N", 0.468, 0.8916, 0.7554], ["Hf", 0.8059, 0.9188, 0.7382], ["O", 0.6497, 0.8216, 0.9632], ["B", 0.1461, 0.1247, 0.9458], ["O", 0.4774, 0.5074, 0.963], ["O", 0.8119, 0.0376, 0.8227], ["Hf", 0.1281, 0.1885, 0.7325], ["N", 0.0348, 0.2192, 0.6934], ["O", 0.351, 0.6949, 0.6533], ["O", 0.2796, 0.3969, 0.7525], ["O", 0.538, 0.882, 0.8078], ["O", 0.0761, 0.7424, 0.7112], ["O", 0.495, 0.493, 0.6533], ["O", 0.8375, 0.2536, 0.7049], ["O", 0.5756, 0.4294, 0.7246], ["Hf", 0.1833, 0.6526, 0.6897], ["O", 0.7867, 0.8181, 0.6972], ["B", 0.8462, 0.7412, 0.7765], ["O", 0.5066, 0.9974, 0.962], ["B", 0.0996, 0.7018, 0.8649], ["N", 0.4633, 0.2497, 0.8903], ["O", 0.172, 0.7034, 0.8901], ["O", 0.9967, 0.529, 0.9656], ["O", 0.9448, 0.618, 0.8665], ["N", 0.1304, 0.4223, 0.7903], ["B", 0.4159, 0.9718, 0.7745], ["B", 0.1694, 0.2818, 0.6785], ["B", 0.2964, 0.5189, 0.7322], ["O", 0.196, 0.3502, 0.6518], ["O", 0.6616, 0.957, 0.7191], ["O", 0.0278, 0.9702, 0.7206], ["O", 0.1472, 0.345, 0.9672], ["N", 0.6423, 0.8044, 0.7704], ["N", 0.3566, 0.0059, 0.9218], ["B", 0.4987, 0.2436, 0.7884], ["O", 0.2941, 0.0156, 0.7186], ["N", 0.7329, 0.3613, 0.9594], ["Hf", 0.5041, 0.3584, 0.6808], ["O", 0.6602, 0.3623, 0.6546], ["Hf", 0.2014, 0.3541, 0.8847], ["Hf", 0.0041, 0.2361, 0.816], ["Hf", 0.9905, 0.8446, 0.6822], ["N", 0.5152, 0.12, 0.7833], ["N", 0.1673, 0.5208, 0.7248], ["O", 0.2839, 0.2867, 0.6953], ["O", 0.0359, 0.0071, 0.6543]]}, "structure_after_r2scan": {"lattice_angstrom": [[9.228, 5.328, 0.0], [-9.228, 5.328, 0.0], [0.0, 0.0, 44.374]], "sites_fractional": [["Si", 0.0076, 0.506, 0.6201], ["Si", 0.1715, 0.8359, 0.6179], ["Si", 0.0069, 0.0015, 0.6181], ["Si", 0.172, 0.3362, 0.6161], ["Si", 0.3369, 0.6693, 0.6159], ["Si", 0.3419, 0.1669, 0.617], ["Si", 0.5001, 0.5004, 0.6166], ["Si", 0.6608, 0.8285, 0.6179], ["Si", 0.5061, 0.9962, 0.6149], ["Si", 0.67, 0.3403, 0.6186], ["Si", 0.8286, 0.6722, 0.6179], ["Si", 0.8384, 0.1692, 0.619], ["C", 0.1699, 0.6696, 0.6038], ["C", 0.3377, 0.9996, 0.6033], ["C", 0.1727, 0.1681, 0.6038], ["C", 0.3355, 0.5028, 0.6027], ["C", 0.5018, 0.8318, 0.601], ["C", 0.5025, 0.3347, 0.6027], ["C", 0.6638, 0.6661, 0.6022], ["C", 0.8351, 0.9994, 0.6055], ["C", 0.6711, 0.1703, 0.6048], ["C", 0.8388, 0.5055, 0.6056], ["C", 0.0037, 0.8339, 0.6038], ["C", 0.003, 0.3363, 0.6045], ["Si", 0.1666, 0.667, 0.561], ["Si", 0.3335, 0.9996, 0.5606], ["Si", 0.1678, 0.1667, 0.561], ["Si", 0.334, 0.5009, 0.5604], ["Si", 0.5004, 0.8325, 0.5597], ["Si", 0.5003, 0.3335, 0.5606], ["Si", 0.6659, 0.6664, 0.5605], ["Si", 0.8335, 0.9995, 0.5617], ["Si", 0.6677, 0.1678, 0.5613], ["Si", 0.8346, 0.5012, 0.5619], ["Si", 0.0006, 0.8329, 0.5611], ["Si", 0.0, 0.3341, 0.5614], ["C", 0.1667, 0.5, 0.5468], ["C", 0.3333, 0.8333, 0.5468], ["C", 0.1667, 1.0, 0.5468], ["C", 0.3333, 0.3333, 0.5468], ["C", 0.5, 0.6667, 0.5468], ["C", 0.5, 0.1667, 0.5468], ["C", 0.6667, 0.5, 0.5468], ["C", 0.8333, 0.8333, 0.5468], ["C", 0.6667, 1.0, 0.5468], ["C", 0.8333, 0.3333, 0.5468], ["C", 0.0, 0.6667, 0.5468], ["C", 0.0, 0.1667, 0.5468], ["Si", 0.1667, 0.5, 0.5041], ["Si", 0.3333, 0.8333, 0.5041], ["Si", 0.1667, 1.0, 0.5041], ["Si", 0.3333, 0.3333, 0.5041], ["Si", 0.5, 0.6667, 0.5041], ["Si", 0.5, 0.1667, 0.5041], ["Si", 0.6667, 0.5, 0.5041], ["Si", 0.8333, 0.8333, 0.5041], ["Si", 0.6667, 1.0, 0.5041], ["Si", 0.8333, 0.3333, 0.5041], ["Si", 0.0, 0.6667, 0.5041], ["Si", 0.0, 0.1667, 0.5041], ["C", 0.1667, 0.6667, 0.4899], ["C", 0.3333, 0.0, 0.4899], ["C", 0.1667, 0.1667, 0.4899], ["C", 0.3333, 0.5, 0.4899], ["C", 0.5, 0.8333, 0.4899], ["C", 0.5, 0.3333, 0.4899], ["C", 0.6667, 0.6667, 0.4899], ["C", 0.8333, 0.0, 0.4899], ["C", 0.6667, 0.1667, 0.4899], ["C", 0.8333, 0.5, 0.4899], ["C", 0.0, 0.8333, 0.4899], ["C", 0.0, 0.3333, 0.4899], ["Si", 0.1667, 0.6667, 0.4473], ["Si", 0.3333, 0.0, 0.4473], ["Si", 0.1667, 0.1667, 0.4473], ["Si", 0.3333, 0.5, 0.4473], ["Si", 0.5, 0.8333, 0.4473], ["Si", 0.5, 0.3333, 0.4473], ["Si", 0.6667, 0.6667, 0.4473], ["Si", 0.8333, 0.0, 0.4473], ["Si", 0.6667, 0.1667, 0.4473], ["Si", 0.8333, 0.5, 0.4473], ["Si", 0.0, 0.8333, 0.4473], ["Si", 0.0, 0.3333, 0.4473], ["C", 1.0, 0.5, 0.4333], ["C", 0.1667, 0.8333, 0.4333], ["C", 0.0, 0.0, 0.4333], ["C", 0.1667, 0.3333, 0.4333], ["C", 0.3333, 0.6667, 0.4333], ["C", 0.3333, 0.1667, 0.4333], ["C", 0.5, 0.5, 0.4333], ["C", 0.6667, 0.8333, 0.4333], ["C", 0.5, 1.0, 0.4333], ["C", 0.6667, 0.3333, 0.4333], ["C", 0.8333, 0.6667, 0.4333], ["C", 0.8333, 0.1667, 0.4333], ["Si", 1.0, 0.5, 0.3906], ["Si", 0.1667, 0.8333, 0.3906], ["Si", 0.0, 0.0, 0.3906], ["Si", 0.1667, 0.3333, 0.3906], ["Si", 0.3333, 0.6667, 0.3906], ["Si", 0.3333, 0.1667, 0.3906], ["Si", 0.5, 0.5, 0.3906], ["Si", 0.6667, 0.8333, 0.3906], ["Si", 0.5, 1.0, 0.3906], ["Si", 0.6667, 0.3333, 0.3906], ["Si", 0.8333, 0.6667, 0.3906], ["Si", 0.8333, 0.1667, 0.3906], ["C", 0.1667, 0.6667, 0.3764], ["C", 0.3333, 0.0, 0.3764], ["C", 0.1667, 0.1667, 0.3764], ["C", 0.3333, 0.5, 0.3764], ["C", 0.5, 0.8333, 0.3764], ["C", 0.5, 0.3333, 0.3764], ["C", 0.6667, 0.6667, 0.3764], ["C", 0.8333, 0.0, 0.3764], ["C", 0.6667, 0.1667, 0.3764], ["C", 0.8333, 0.5, 0.3764], ["C", 0.0, 0.8333, 0.3764], ["C", 0.0, 0.3333, 0.3764], ["H", 0.1667, 0.6667, 0.3523], ["H", 0.3333, 0.0, 0.3523], ["H", 0.1667, 0.1667, 0.3523], ["H", 0.3333, 0.5, 0.3523], ["H", 0.5, 0.8333, 0.3523], ["H", 0.5, 0.3333, 0.3523], ["H", 0.6667, 0.6667, 0.3523], ["H", 0.8333, 0.0, 0.3523], ["H", 0.6667, 0.1667, 0.3523], ["H", 0.8333, 0.5, 0.3523], ["H", 0.0, 0.8333, 0.3523], ["H", 0.0, 0.3333, 0.3523], ["Si", 0.9979, 0.502, 0.003], ["Si", 0.1655, 0.8309, 0.999], ["Si", 0.9939, 0.9974, 0.998], ["Si", 0.1611, 0.3333, 0.0034], ["Si", 0.3269, 0.6597, 0.0014], ["Si", 0.321, 0.1582, 0.9981], ["Si", 0.4944, 0.4975, 0.9995], ["Si", 0.662, 0.8291, 0.9998], ["Si", 0.499, 0.9973, 0.9998], ["Si", 0.6748, 0.3359, 0.9977], ["Si", 0.8295, 0.6589, 0.0002], ["Si", 0.8291, 0.1677, 0.9998], ["C", 0.1655, 0.6669, 0.0152], ["C", 0.3319, 0.9986, 0.0134], ["C", 0.1602, 0.1638, 0.0141], ["C", 0.3304, 0.4969, 0.0158], ["C", 0.4957, 0.8296, 0.014], ["C", 0.4976, 0.3287, 0.0104], ["C", 0.6646, 0.6635, 0.0138], ["C", 0.8297, 0.9991, 0.0126], ["C", 0.6631, 0.165, 0.0137], ["C", 0.831, 0.4983, 0.0163], ["C", 0.997, 0.8319, 0.0123], ["C", 0.9942, 0.3324, 0.0154], ["Si", 0.1668, 0.6673, 0.0572], ["Si", 0.3334, 0.0, 0.0562], ["Si", 0.1655, 0.1655, 0.0566], ["Si", 0.3333, 0.4998, 0.0574], ["Si", 0.4991, 0.8326, 0.0566], ["Si", 0.4998, 0.332, 0.0553], ["Si", 0.6664, 0.6659, 0.0564], ["Si", 0.833, 0.9999, 0.0561], ["Si", 0.6659, 0.1668, 0.0563], ["Si", 0.8323, 0.4993, 0.0575], ["Si", 0.9995, 0.8333, 0.0559], ["Si", 0.9982, 0.3329, 0.0574], ["C", 0.1667, 0.5, 0.0708], ["C", 0.3333, 0.8333, 0.0708], ["C", 0.1667, 1.0, 0.0708], ["C", 0.3333, 0.3333, 0.0708], ["C", 0.5, 0.6667, 0.0708], ["C", 0.5, 0.1667, 0.0708], ["C", 0.6667, 0.5, 0.0708], ["C", 0.8333, 0.8333, 0.0708], ["C", 0.6667, 1.0, 0.0708], ["C", 0.8333, 0.3333, 0.0708], ["C", 0.0, 0.6667, 0.0708], ["C", 0.0, 0.1667, 0.0708], ["Si", 0.1667, 0.5, 0.1135], ["Si", 0.3333, 0.8333, 0.1135], ["Si", 0.1667, 1.0, 0.1135], ["Si", 0.3333, 0.3333, 0.1135], ["Si", 0.5, 0.6667, 0.1135], ["Si", 0.5, 0.1667, 0.1135], ["Si", 0.6667, 0.5, 0.1135], ["Si", 0.8333, 0.8333, 0.1135], ["Si", 0.6667, 1.0, 0.1135], ["Si", 0.8333, 0.3333, 0.1135], ["Si", 0.0, 0.6667, 0.1135], ["Si", 0.0, 0.1667, 0.1135], ["C", 0.1667, 0.6667, 0.1277], ["C", 0.3333, 0.0, 0.1277], ["C", 0.1667, 0.1667, 0.1277], ["C", 0.3333, 0.5, 0.1277], ["C", 0.5, 0.8333, 0.1277], ["C", 0.5, 0.3333, 0.1277], ["C", 0.6667, 0.6667, 0.1277], ["C", 0.8333, 0.0, 0.1277], ["C", 0.6667, 0.1667, 0.1277], ["C", 0.8333, 0.5, 0.1277], ["C", 0.0, 0.8333, 0.1277], ["C", 0.0, 0.3333, 0.1277], ["Si", 0.1667, 0.6667, 0.1702], ["Si", 0.3333, 0.0, 0.1702], ["Si", 0.1667, 0.1667, 0.1702], ["Si", 0.3333, 0.5, 0.1702], ["Si", 0.5, 0.8333, 0.1702], ["Si", 0.5, 0.3333, 0.1702], ["Si", 0.6667, 0.6667, 0.1702], ["Si", 0.8333, 0.0, 0.1702], ["Si", 0.6667, 0.1667, 0.1702], ["Si", 0.8333, 0.5, 0.1702], ["Si", 0.0, 0.8333, 0.1702], ["Si", 0.0, 0.3333, 0.1702], ["C", 1.0, 0.5, 0.1843], ["C", 0.1667, 0.8333, 0.1843], ["C", 0.0, 0.0, 0.1843], ["C", 0.1667, 0.3333, 0.1843], ["C", 0.3333, 0.6667, 0.1843], ["C", 0.3333, 0.1667, 0.1843], ["C", 0.5, 0.5, 0.1843], ["C", 0.6667, 0.8333, 0.1843], ["C", 0.5, 1.0, 0.1843], ["C", 0.6667, 0.3333, 0.1843], ["C", 0.8333, 0.6667, 0.1843], ["C", 0.8333, 0.1667, 0.1843], ["Si", 1.0, 0.5, 0.227], ["Si", 0.1667, 0.8333, 0.227], ["Si", 0.0, 0.0, 0.227], ["Si", 0.1667, 0.3333, 0.227], ["Si", 0.3333, 0.6667, 0.227], ["Si", 0.3333, 0.1667, 0.227], ["Si", 0.5, 0.5, 0.227], ["Si", 0.6667, 0.8333, 0.227], ["Si", 0.5, 1.0, 0.227], ["Si", 0.6667, 0.3333, 0.227], ["Si", 0.8333, 0.6667, 0.227], ["Si", 0.8333, 0.1667, 0.227], ["C", 0.1667, 0.6667, 0.2412], ["C", 0.3333, 0.0, 0.2412], ["C", 0.1667, 0.1667, 0.2412], ["C", 0.3333, 0.5, 0.2412], ["C", 0.5, 0.8333, 0.2412], ["C", 0.5, 0.3333, 0.2412], ["C", 0.6667, 0.6667, 0.2412], ["C", 0.8333, 0.0, 0.2412], ["C", 0.6667, 0.1667, 0.2412], ["C", 0.8333, 0.5, 0.2412], ["C", 0.0, 0.8333, 0.2412], ["C", 0.0, 0.3333, 0.2412], ["H", 0.1667, 0.6667, 0.2653], ["H", 0.3333, 0.0, 0.2653], ["H", 0.1667, 0.1667, 0.2653], ["H", 0.3333, 0.5, 0.2653], ["H", 0.5, 0.8333, 0.2653], ["H", 0.5, 0.3333, 0.2653], ["H", 0.6667, 0.6667, 0.2653], ["H", 0.8333, 0.0, 0.2653], ["H", 0.6667, 0.1667, 0.2653], ["H", 0.8333, 0.5, 0.2653], ["H", 0.0, 0.8333, 0.2653], ["H", 0.0, 0.3333, 0.2653], ["N", 0.8097, 0.7063, 0.655], ["Hf", 0.3874, 0.0062, 0.6834], ["O", 0.0401, 0.3037, 0.8572], ["N", 0.1687, 0.7568, 0.8373], ["O", 0.8228, 0.1801, 0.9628], ["O", 0.928, 0.5667, 0.9209], ["B", 0.6313, 0.3688, 0.7461], ["O", 0.5658, 0.4251, 0.8359], ["N", 0.1528, 0.2206, 0.9224], ["N", 0.9968, 0.0141, 0.9574], ["B", 0.1351, 0.331, 0.9378], ["N", 0.3716, 0.2229, 0.8085], ["B", 0.2124, 0.8117, 0.8114], ["O", 0.3987, 0.5261, 0.794], ["O", 0.1287, 0.4367, 0.9205], ["B", 0.5161, 0.8837, 0.7248], ["B", 0.4887, 0.8183, 0.6668], ["O", 0.5052, 0.9604, 0.6513], ["B", 0.7341, 0.7723, 0.8939], ["B", 0.2651, 0.4402, 0.7823], ["B", 0.8748, 0.5572, 0.8923], ["O", 0.2095, 0.1001, 0.7665], ["O", 0.111, 0.1187, 0.8136], ["O", 0.1821, 0.8469, 0.6567], ["O", 0.3371, 0.3514, 0.8531], ["O", 0.0363, 0.5265, 0.6569], ["O", 0.7302, 0.3288, 0.7371], ["N", 0.2577, 0.8686, 0.7831], ["O", 0.7538, 0.228, 0.9157], ["B", 0.5438, 0.8405, 0.7775], ["O", 0.3913, 0.5245, 0.8994], ["N", 0.1881, 0.8361, 0.9599], ["O", 0.3712, 0.16, 0.6545], ["N", 0.8423, 0.9018, 0.9071], ["Hf", 0.544, 0.5597, 0.7596], ["O", 0.4316, 0.8169, 0.9236], ["Hf", 0.6573, 0.2454, 0.8799], ["B", 0.4423, 0.9367, 0.9358], ["B", 0.409, 0.1338, 0.9082], ["O", 0.7424, 0.3106, 0.8368], ["N", 0.6739, 0.7222, 0.864], ["O", 0.7644, 0.6548, 0.7502], ["B", 0.2608, 0.9797, 0.9482], ["N", 0.7768, 0.6745, 0.806], ["Hf", 0.6527, 0.0941, 0.818], ["O", 0.9417, 0.1172, 0.7516], ["O", 0.5755, 0.1779, 0.6983], ["O", 0.3117, 0.6408, 0.9644], ["B", 0.8545, 0.5157, 0.9525], ["B", 0.7226, 0.7629, 0.6698], ["O", 0.837, 0.2277, 0.7911], ["B", 0.2259, 0.1404, 0.7971], ["Hf", 0.5521, 0.5012, 0.8798], ["Hf", 0.7665, 0.48, 0.8107], ["O", 0.7304, 0.4717, 0.8871], ["N", 0.5927, 0.3725, 0.777], ["B", 0.9006, 0.9497, 0.9333], ["N", 0.6228, 0.8042, 0.6568], ["B", 0.419, 0.3303, 0.8318], ["O", 0.9197, 0.5155, 0.7804], ["N", 0.4228, 0.8314, 0.6976], ["B", 0.9037, 0.2095, 0.6837], ["Hf", 0.1624, 0.6525, 0.9336], ["O", 0.9575, 0.8542, 0.7718], ["B", 0.7675, 0.2517, 0.9461], ["Hf", 0.4981, 0.667, 0.9376], ["Hf", 0.9624, 0.3777, 0.7609], ["Hf", 0.1353, 0.8826, 0.7486], ["B", 0.708, 0.2438, 0.7115], ["N", 0.2623, 0.1106, 0.9604], ["O", 0.6578, 0.653, 0.9144], ["O", 0.8425, 0.1771, 0.6557], ["Hf", 0.6959, 0.8056, 0.8228], ["O", 0.8301, 0.6262, 0.9641], ["O", 0.5767, 0.0599, 0.8589], ["O", 0.4367, 0.5961, 0.7254], ["N", 0.4706, 0.8822, 0.7563], ["Hf", 0.8064, 0.9055, 0.7388], ["O", 0.6517, 0.8189, 0.9634], ["B", 0.1427, 0.1206, 0.946], ["O", 0.4787, 0.508, 0.9635], ["O", 0.8056, 0.0203, 0.8264], ["Hf", 0.1286, 0.1789, 0.732], ["N", 0.0318, 0.2137, 0.6935], ["O", 0.3497, 0.691, 0.6536], ["O", 0.2827, 0.3892, 0.7514], ["O", 0.5361, 0.8653, 0.8085], ["O", 0.0754, 0.7346, 0.7109], ["O", 0.4932, 0.4893, 0.6535], ["O", 0.8344, 0.2462, 0.706], ["O", 0.5639, 0.4098, 0.7247], ["Hf", 0.1819, 0.6426, 0.6897], ["O", 0.7821, 0.8003, 0.6985], ["B", 0.8358, 0.7219, 0.7767], ["O", 0.511, 0.0006, 0.9626], ["B", 0.1084, 0.6949, 0.865], ["N", 0.472, 0.2529, 0.8925], ["O", 0.1806, 0.6991, 0.8905], ["O", 0.9986, 0.5286, 0.966], ["O", 0.9547, 0.6163, 0.8668], ["N", 0.1212, 0.3927, 0.7895], ["B", 0.4116, 0.9578, 0.7747], ["B", 0.1648, 0.2755, 0.6782], ["B", 0.2929, 0.5086, 0.7309], ["O", 0.1941, 0.3505, 0.6522], ["O", 0.6615, 0.9454, 0.7204], ["O", 0.0292, 0.9647, 0.7188], ["O", 0.146, 0.3415, 0.9676], ["N", 0.6403, 0.7869, 0.7708], ["N", 0.3593, 0.0051, 0.9227], ["B", 0.4867, 0.226, 0.7897], ["O", 0.2967, 0.0082, 0.7204], ["N", 0.7364, 0.3596, 0.9598], ["Hf", 0.5012, 0.3516, 0.6802], ["O", 0.6599, 0.3588, 0.6547], ["Hf", 0.1995, 0.3508, 0.8853], ["Hf", 0.9972, 0.2156, 0.8177], ["Hf", 0.9899, 0.8368, 0.6813], ["N", 0.5071, 0.1035, 0.7853], ["N", 0.1637, 0.5096, 0.7244], ["O", 0.2794, 0.2777, 0.6947], ["O", 0.0325, 0.0021, 0.6545]]}, "definitions": "The barrier for holes is the channel's valence edge less the insulator's, and that for electrons is the insulator's conduction edge less the channel's. By our own rule, the glass's valence edge passes over one filled level for every 20 anions, which in oxides usually puts it 0.2 to 0.7 eV under the highest, and with nitrogen can put it further. Its conduction edge passes over up to as many empty levels that are spread over fewer than ten atoms.", "run_times": ["r²SCAN and HSE06 on the channel's crystal (8 atoms): 8 s on 16 vCPUs (Intel Xeon).", "melt, quench and vibrations of the glass with PET-MAD, 6 runs (124 atoms): 1,481 to 2,968 s each on 4 vCPUs (AMD EPYC, Intel Xeon).", "r²SCAN relaxation of the glass in the DFT code, 6 runs (124 atoms): 357 to 1,011 s each on 16 vCPUs (Intel Xeon).", "levels of the glass in the DFT code, once with HSE06 and twice with dielectric-dependent PBE0, 6 runs (124 atoms): 617 to 1,499 s each on 16 vCPUs (Intel Xeon).", "melt and quench of the insulator on the channel with PET-MAD, 10 runs (290 atoms): 651 to 3,764 s each on 16 vCPUs (AMD EPYC, Intel Xeon).", "r²SCAN relaxation of the stack in the DFT code, 10 runs (386 atoms): 271 to 754 s each on 16 vCPUs (Intel Xeon)."]}